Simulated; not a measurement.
{"formula": "Ti2IrPdCu2In2", "space_group": "P-4m2", "property": "relaxed structure and formation energy", "method": {"name": "r²SCAN", "program": "dft", "known_error": "On alloys and other crystals with few anions or none in our tests, it missed measured formation enthalpies by 0.05 eV per atom and volumes by 1.5% on average. Its competing phases and elements may have used any of our builds. Put on one zero, their energies agreed within 0.13 meV per atom in nine of ten, but about one magnetic run in fifty ended in another state."}, "notes": ["A learned potential took the relaxation's first steps, and DFT finished it. No distortion of lower symmetry was looked for, except any that an order of spins or orbitals brings, so the crystal may be unstable against one.", "The values with spin–orbit coupling rest on a further run, with no atom moved. All the others leave it out.", "The hull is built from a list of measured and predicted phases of these elements, in the same method. Most of those were relaxed by a learned potential and then loosely by DFT, which in a few left the potential's cell as it was.", "In our tests the cohesive energies of 22 transition metals missed by 0.4 eV per atom on average, and a compound carries its elements' errors in proportion.", "The states at the Fermi level are averaged over about 0.1 eV.", "A label such as Cu1 counts that element's sites, in the structure's order.", "Our list of phases has no other structure of this formula, so none was compared."], "structure": {"cell": {"a": 4.435, "c": 6.35}, "sites": [["Ti", "2g", 0, 0.5, 0.2355], ["Ir", "1a", 0, 0, 0], ["Pd", "1c", 0.5, 0.5, 0.5], ["Cu", "1b", 0.5, 0.5, 0], ["Cu", "1d", 0, 0, 0.5], ["In", "2g", 0, 0.5, 0.7427]], "relaxed_in": "r²SCAN", "before_relaxation": {"source": "a calculated one from the Open Quantum Materials Database", "space_group": "P-4m2", "cell": {"a": 4.474, "c": 6.356}, "sites": [["Ti", "2g", 0, 0.5, 0.2361], ["Ir", "1a", 0, 0, 0], ["Pd", "1c", 0.5, 0.5, 0.5], ["Cu", "1b", 0.5, 0.5, 0], ["Cu", "1d", 0, 0, 0.5], ["In", "2g", 0, 0.5, 0.7434]]}}, "values": {"formation_energy_eV_per_atom": -0.41, "energy_above_hull_meV_per_atom": 73, "cohesive_energy_eV_per_atom": 4.56, "band_gap_eV": 0.0, "states_at_fermi_level_per_eV_per_atom": 0.57, "unenhanced_sommerfeld_coefficient_mJ_per_K2_per_mol_of_atoms": 1.34, "density_g_per_cm3": 9.99, "volume_Å3_per_atom": 15.61, "magnetic_order": "none", "formation_energy_with_spin_orbit_eV_per_atom": -0.408, "band_gap_with_spin_orbit_eV": 0.0, "states_at_fermi_level_with_spin_orbit_per_eV_per_atom": 0.56, "dimensions_of_bonding": 3, "is_polar": false, "nearest_neighbours_Å": {"Ti–Cu": 2.67, "Ti–Ir": 2.67, "Cu–In": 2.7, "Pd–In": 2.7}, "neighbours": {"Ti": "2 Ir at 2.67 Å, 4 Cu (2 at 2.67 and 2 at 2.78 Å), 2 Pd at 2.78 Å and 6 In (1 at 3.13, 4 at 3.14 and 1 at 3.22 Å)", "Ir": "4 Ti at 2.67 Å, 4 In at 2.75 Å and 6 Cu (4 at 3.14 and 2 at 3.18 Å)", "Pd": "4 In at 2.70 Å, 4 Ti at 2.78 Å and 6 Cu (4 at 3.14 and 2 at 3.18 Å)", "Cu1": "4 Ti at 2.67 Å, 4 In at 2.75 Å, 4 Ir at 3.14 Å and 2 Pd at 3.18 Å", "Cu2": "4 In at 2.70 Å, 4 Ti at 2.78 Å, 4 Pd at 3.14 Å and 2 Ir at 3.18 Å", "In": "2 Pd at 2.70 Å, 4 Cu (2 at 2.70 and 2 at 2.75 Å), 2 Ir at 2.75 Å and 6 Ti (1 at 3.13, 4 at 3.14 and 1 at 3.22 Å)"}, "lowest_mixture_of_other_formulas": [{"formula": "Pd2In3", "space_group": "P-3m1", "share_of_atoms": 0.312, "formation_energy_eV_per_atom": -0.556, "structure_is_from": "the Materials Project"}, {"formula": "TiCu4", "space_group": "Pnma", "share_of_atoms": 0.223, "formation_energy_eV_per_atom": -0.091, "structure_is_from": "the Materials Project"}, {"formula": "TiIr", "space_group": "Cmmm", "share_of_atoms": 0.214, "formation_energy_eV_per_atom": -0.957, "structure_is_from": "OQMD"}, {"formula": "Ti2Cu2In", "space_group": "P4_2/mnm", "share_of_atoms": 0.179, "formation_energy_eV_per_atom": -0.223, "structure_is_by_analogy": true}, {"formula": "Ti3Ir2In3", "space_group": "P-62m", "share_of_atoms": 0.071, "formation_energy_eV_per_atom": -0.617, "structure_is_by_analogy": true}], "energy_above_that_mixture_meV_per_atom": 73}, "notes_on_the_results": {"notes": ["The formation energy is relative to ω-Ti (lower in r²SCAN than its usual form), fcc Ir, fcc Pd (ferromagnetic in r²SCAN, unlike the real metal; the moments lower that metal by about 10 meV per Pd atom), fcc Cu and tetragonal In.", "No lower state came from starting with parallel or opposed spins."]}, "run_times": {"relaxation_and_ground_state": ["The learned potential PET-MAD, first guess at the structure, which DFT may not use (8 atoms): 11 s on 4 vCPUs (Intel Xeon).", "r²SCAN single point, 9 runs: from 10 s (8 atoms, 256 k-points, light settings) to 41 s (16 atoms, 128 k-points, spin-polarised, light settings) on 4 vCPUs, summing to 3.5 min.", "r²SCAN single point, 2 runs (16 atoms, 128 k-points, spin-polarised, light settings): 18 to 20 s each on 16 vCPUs.", "r²SCAN relaxation (8 atoms, 294 k-points, 6 steps): 18 s on 4 vCPUs (AMD EPYC).", "r²SCAN single point with band energies (8 atoms, 384 k-points, bands at 186 k-points): 37 s on 4 vCPUs (Intel Xeon).", "r²SCAN single point with density of states (8 atoms, 245 k-points, 1,960-point k-mesh for the density of states): 29 s on 4 vCPUs (Intel Xeon).", "r²SCAN+SOC single point with density of states (8 atoms, 245 k-points, 1,960-point k-mesh for the density of states): 33 s on 16 vCPUs (Intel Xeon).", "Together these used 39 vCPU-minutes."]}}